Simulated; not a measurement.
{"formula": "CrMo2Se2S4", "space_group": "R3m", "property": "band gap", "method": {"name": "HSE06, without phonons or spin–orbit coupling", "program": "dft", "known_error": "In our tests on 44 magnetic insulators of 3d metals, HSE06 missed the measured gap, mostly an edge of absorption, by 0.7 eV on average, and was usually too wide."}, "notes": ["Whether the gap is direct is judged in the zone of the magnetic cell, which is 4 times as large as the crystal's primitive cell and folds its bands.", "HSE06 can open a false gap in a magnetic chalcogenide, pnictide or intermetallic compound of V, Cr, Fe, Co or Ni that is really a metal, or make a real gap far too wide: in one of our tests three times the measured one.", "The remaining notes are on the crystal's structure and ground state.", "r²SCAN+rVV10 can choose the wrong magnetic order, or give one to a crystal that really has none."], "caution": "The crystal's structure or ground state is in some doubt; see the notes after the results.", "structure": {"cell": {"a": 3.203, "c": 56.737}, "sites": [["Cr", "3a", 0, 0, 0], ["Mo", "3a", 0, 0, 0.2213], ["Mo", "3a", 0, 0, 0.4454], ["Se", "3a", 0, 0, 0.3052], ["Se", "3a", 0, 0, 0.3615], ["S", "3a", 0, 0, 0.0849], ["S", "3a", 0, 0, 0.1394], ["S", "3a", 0, 0, 0.5274], ["S", "3a", 0, 0, 0.5819]], "relaxed_in": "r²SCAN+rVV10", "starting_structure": "a calculated one from the Alexandria database"}, "values": {"band_gap_eV": 0.22, "gap_type": "indirect", "least_direct_gap_eV": 0.79}, "ground_state": {"method": "r²SCAN+rVV10", "program": "dft", "energy_above_hull_meV_per_atom": 62, "band_gap_eV": 0.27, "magnetic_order": "antiferromagnetic"}, "notes_on_the_results": {"notes": ["The remaining notes are on the crystal's structure and ground state.", "The crystal's relaxation began in space group P3m1 with 9 atoms in the primitive cell, and didn't keep that symmetry.", "Calculated moments can open a gap as narrow as this crystal's in one that is really a metal, as r²SCAN's do in TaSe₂, though a real gap may also be wider."]}, "run_times": {"this_property": ["HSE06 single point with band energies, 4 runs (36 atoms, 12 k-points, spin-polarised): from 4.0 min (bands at 9 k-points) to 11 min (bands at 16 k-points) on 32 vCPUs (AMD EPYC), summing to 29 min.", "PBEsol+U single point, 4 runs (36 atoms, 9 k-points, spin-polarised): 31 to 62 s each on 4 vCPUs (AMD EPYC), summing to 3.3 min.", "PBEsol+U search for the lowest filling of the orbitals (36 atoms, 9 k-points, spin-polarised, light settings): 2.9 min on 16 vCPUs (AMD EPYC).", "HSE06 single point with band energies (36 atoms, 12 k-points, bands at 9 k-points, spin-polarised): 20 min on 32 vCPUs (Intel Xeon).", "Together these used 27 vCPU-hours."]}}